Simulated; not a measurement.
{"formula": "C12H14N4O4", "space_group": "P-1", "property": "spin–orbit splittings at the band edges", "method": {"name": "r²SCAN with spin–orbit coupling", "program": "dft", "known_error": "In our tests on 11 semiconductors with no atom heavier than tellurium, r²SCAN's split-off energies were typically 5% under the measured ones (in Carrier and Wei, arXiv:cond-mat/0403409), while its gaps are usually too narrow, and its spin splittings have had only one test against measurement (Sakano et al., arXiv:1205.3005)."}, "notes": ["The bands, and so the gap, were made self-consistent with spin–orbit coupling, with no atom moved.", "The crystal has an inversion, which with time reversal keeps every level twofold, so no band's spins are split.", "Coordinates of k are in the reciprocal axes of the conventional cell."], "caution": "The crystal's structure or ground state is in some doubt; see the notes after the results.", "values": {"r²SCAN_gap_without_the_coupling_eV": 1.8, "r²SCAN_gap_with_the_coupling_eV": 1.8, "valence_top_at": "near k = (0.5, 0.5, 0.42)", "conduction_bottom_at": "near k = (0, 0.04, −0.46)", "valence_spin_splitting_meV": 0, "valence_spin_splitting_coefficient_α_eV_Å": 0, "conduction_spin_splitting_meV": 0, "conduction_spin_splitting_coefficient_α_eV_Å": 0}, "structure": {"cell": {"a": 6.798, "b": 7.722, "c": 11.6, "alpha": 89.13, "beta": 78.14, "gamma": 80.24}, "sites": [["C", "2i", 0.0081, 0.2207, 0.1231], ["C", "2i", 0.1112, 0.228, -0.006], ["C", "2i", 0.1618, 0.1404, 0.1978], ["C", "2i", 0.2325, 0.6437, 0.4966], ["C", "2i", 0.2737, 0.3442, 0.9832], ["C", "2i", 0.3001, 0.6857, 0.3785], ["C", "2i", 0.348, 0.2259, 0.1766], ["C", "2i", 0.3378, 0.6774, 0.5797], ["C", "2i", 0.4219, 0.2012, 0.5711], ["C", "2i", 0.4366, 0.2673, 0.052], ["C", "2i", 0.4691, 0.7651, 0.3453], ["C", "2i", 0.4826, 0.2467, 0.4506], ["H", "2i", -0.0001, 0.2768, 0.9403], ["H", "2i", 0.0587, 0.6452, 0.8444], ["H", "2i", 0.1157, 0.8553, 0.8643], ["H", "2i", 0.0852, 0.1432, 0.2904], ["H", "2i", 0.0977, 0.5841, 0.5219], ["H", "2i", 0.1817, 0.095, 0.9601], ["H", "2i", 0.2109, 0.0005, 0.1726], ["H", "2i", 0.2019, 0.4752, 0.0194], ["H", "2i", 0.2533, 0.161, 0.394], ["H", "2i", 0.2878, 0.6457, 0.6709], ["H", "2i", 0.3465, 0.3614, 0.8917], ["H", "2i", 0.4508, 0.6477, 0.9476], ["H", "2i", 0.4797, 0.1996, 0.7449], ["H", "2i", 0.5202, 0.1433, 0.008], ["O", "2i", 0.0502, 0.5634, 0.3201], ["O", "2i", 0.1406, 0.0911, 0.5419], ["O", "2i", 0.2056, 0.0813, 0.717], ["O", "2i", 0.256, 0.6839, 0.1874], ["N", "2i", 0.1952, 0.6427, 0.2897], ["N", "2i", 0.2462, 0.1202, 0.613], ["N", "2i", 0.3788, 0.2188, 0.3678], ["N", "2i", 0.4473, 0.263, 0.2539]], "relaxed_in": "r²SCAN+rVV10", "starting_structure": "a measured one from the Crystallography Open Database"}, "ground_state": {"method": "r²SCAN+rVV10", "program": "dft", "energy_above_hull_meV_per_atom": 398, "magnetic_order": "none"}, "notes_on_the_results": {"notes": ["Without the coupling, neither edge is a threefold level that lies clear of the other bands, so no split-off energy is given.", "The remaining notes are on the crystal's structure and ground state.", "Its volume ends 9% smaller than in the measured structure from which it began. The calculation leaves out thermal and zero-point expansion.", "In our tests on crystals of molecules, so narrow a gap in r²SCAN+rVV10 was typically 25 to 40% narrower than HSE06's, which may itself be too narrow."]}, "run_times": {"this_property": ["r²SCAN single point, 2 runs (68 atoms): 11 s (18 k-points) and 37 s (80 k-points) on 16 vCPUs (Intel Xeon).", "r²SCAN single point with band energies, 2 runs (68 atoms, 18 k-points): 36 s (bands at 66 k-points) and 38 s (bands at 95 k-points) on 16 vCPUs (Intel Xeon).", "r²SCAN+SOC single point with band energies (68 atoms, 18 k-points, with a search for the band edges over many further k-points): 62 s on 16 vCPUs (Intel Xeon).", "Together these used 49 vCPU-minutes."]}}